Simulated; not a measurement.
{"material": "amorphous SiO₂/largely crystalline HfO₂ with an oxide layer of 75% Ti and 25% Hg", "family": "dipole layers between amorphous silica and largely crystalline hafnia", "design": {"dopant": "Ti", "codopant": "Hg", "share": 25}, "added_cations_1e14_per_cm2": {"Hg": 1.81, "Ti": 5.44}, "method": "Learned potentials made this structure. NEP89 quenched the two films, and PET-MAD relaxed them, and then, with every mass set to 25 u, melted the middle of the stack at 5000 K, held it at 3200 K for 4.5 ps, cooled it to 1400 K in 9 ps and then to 100 K, and relaxed it. r²SCAN at 500 eV (PAW, Γ point, dipole correction) then relaxed it for up to 12 steps, towards 0.12 eV/Å. Atoms tagged 0 stayed where the potentials put them, and those tagged 2 moved as one body. The undoped stacks' and crystalline oxides' values were calculated beforehand in the DFT code, with the same PAW files. A threshold shift is the vacuum step of a blank, which is the same stack with a layer of HfO₂, less this stack's.", "check_against_measurements": "This method missed its check: for six elements, differences between mean shifts were 0.32 V off, where 0.25 was allowed and predicting no change gives 0.44. That supports a large change's direction, and not its size. The other quantities are unchecked. No measured shift was compared for Hg. Measured with Ti alone, in other stacks: about +0.25 V for 1 nm of its oxide (Maeng et al., Applied Physics Letters 96, 082905, 2010).", "limits": "There is no silicon channel, gate metal or fixed charge, and the layer was put at the interface by hand. The potentials have no explicit long-range electrostatics. PET-MAD's energies favour large dipoles more than r²SCAN's do, so it probably exaggerates differences between layers. The slab's free faces can set its gap. The melt's height is fixed by an assumed volume for each oxide, which the added thickness mostly repeats.", "note": "This is one small glass. Its step scatters from glass to glass by 0.6 to 1.2 V, depending on the layer, so only the mean of many is a prediction. A state's shares are as the DFT code divides it among the atoms, and another division would give other shares.", "zero_of_the_shifts": "The blank only adds HfO₂ to HfO₂, which should shift nothing, yet its vacuum step lies 0.26 ± 0.05 V from that of the stack with no layer, for an unknown cause. So the zero of these shifts is unsure by about that much, and those from the blank were mostly more negative than the measured ones.", "threshold_shift_of_all_cells_V": {"mean": -0.39, "standard_error": 0.068, "cells": 112, "mean_from_the_stack_with_no_layer": -0.12}, "r2SCAN": {"vacuum_step_hafnia_less_silica_eV": -0.723, "slab_gap_eV": 2.938, "highest_filled_state_shares": {"Si": 0.0, "O": 0.91, "Hf": 0.02, "Ti": 0.02, "Hg": 0.05}, "lowest_empty_state_shares": {"Si": 0.02, "O": 0.22, "Hf": 0.0, "Ti": 0.75, "Hg": 0.0}, "threshold_shift_V": -1.209, "largest_force_left_eV_per_angstrom": 0.067, "dopants": {"Hg": {"effective_coordination_number": 1.93, "oxygen_bond_angstrom": 2.26, "share_of_its_oxygens_on_Si": 0.0, "share_of_its_oxygens_on_Hf": 0.5}, "Ti": {"effective_coordination_number": 3.8, "oxygen_bond_angstrom": 1.819, "share_of_its_oxygens_on_Si": 0.41, "share_of_its_oxygens_on_Hf": 0.41}}, "Si_O_Si_bridges": 43, "oxygens_on_one_Si": 10, "O_O_bonds": 1}, "structure_from_the_learned_potentials": {"cell_angstrom": [10.5, 10.5, 29.0], "elements": "Si O O O O Si Si O O O Si O Si O O Si Si O Si Si O O O O O O O Si O O Si O O O O O O O Si O Si Si O O Si O Si O O O O Si O O O O Si O O O Si O O Si O O Si O O Si Si Si O Hf Hf O O O O O O O O Hf O Hf O O O O O Hf O Hf O Hf O O O O O Hf Hf O O Hf Hf O O O O O Hf Hf O O O O Hf Hf O O O O Hf Hf O O O O Hf Hf O O Hf Hf O Hf Hf O O O Hf O Ti Ti O Ti O O O O Ti O Hg O O O O Hg Ti Ti O O O O", "tags": "0000010110110111001010101011001011000011011001010110110111100001101001002212221211111122212121211221211122121112221111221221121112222221122122111111111111111111111111", "positions_angstrom": [[2.89, 8.423, 5.804], [7.888, 6.806, 6.152], [8.286, 2.009, 7.131], [9.665, 8.575, 5.656], [4.387, 8.602, 5.229], [10.202, 0.595, 15.559], [6.776, 9.222, 8.686], [4.175, 3.475, 9.811], [10.419, 3.057, 12.4], [8.072, 8.752, 7.822], [9.188, 8.446, 15.006], [10.428, 5.073, 14.879], [1.938, 3.24, 6.871], [7.398, 0.015, 9.539], [9.793, 4.57, 10.447], [8.842, 5.816, 9.959], [1.843, 8.073, 8.345], [3.144, 2.26, 6.392], [6.413, 6.089, 12.002], [1.388, 6.0, 6.346], [6.13, 2.033, 10.548], [4.971, 0.527, 5.639], [1.757, 10.137, 9.81], [1.742, 9.541, 5.447], [7.363, 5.769, 10.674], [8.966, 5.626, 8.34], [9.543, 7.185, 10.547], [9.721, 1.566, 12.467], [0.643, 9.047, 7.804], [0.4, 2.81, 6.567], [0.766, 0.91, 9.942], [2.182, 4.626, 6.108], [3.871, 9.318, 11.264], [9.957, 1.08, 13.988], [7.006, 9.18, 5.394], [5.868, 2.868, 6.083], [1.496, 6.551, 7.877], [10.315, 5.756, 6.048], [2.343, 9.028, 10.856], [5.991, 8.373, 9.798], [8.16, 8.385, 6.227], [7.061, 0.779, 10.963], [8.794, 7.201, 16.021], [10.125, 0.452, 6.176], [8.85, 5.644, 6.717], [1.897, 1.982, 10.401], [0.329, 9.528, 6.266], [2.236, 7.745, 9.876], [4.987, 1.571, 8.143], [10.408, 0.678, 11.282], [3.102, 7.008, 12.7], [9.874, 1.693, 7.148], [9.535, 7.901, 13.512], [6.228, 10.171, 11.799], [2.157, 7.042, 5.369], [5.776, 7.594, 12.136], [5.44, 8.868, 11.256], [2.014, 4.371, 11.066], [7.278, 6.046, 13.354], [5.635, 9.435, 7.559], [4.702, 1.822, 6.55], [6.578, 3.609, 8.445], [3.113, 8.473, 7.421], [0.368, 4.388, 11.627], [8.823, 0.73, 16.462], [1.97, 3.516, 8.456], [2.583, 3.325, 9.9], [10.328, 1.296, 8.633], [8.047, 4.34, 6.253], [5.487, 2.684, 9.243], [7.188, 3.207, 6.975], [5.518, 9.542, 5.945], [3.507, 2.081, 21.944], [0.006, 0.61, 23.337], [1.928, 7.417, 18.122], [7.003, 2.08, 21.948], [5.252, 4.568, 23.713], [5.258, 7.009, 23.764], [5.348, 8.706, 20.028], [5.259, 9.817, 23.71], [1.267, 8.81, 12.04], [6.861, 3.481, 18.182], [8.678, 8.666, 20.081], [3.416, 10.139, 19.579], [3.647, 3.452, 18.176], [10.471, 4.584, 19.612], [0.004, 4.608, 21.756], [0.001, 7.332, 21.951], [0.012, 9.859, 21.752], [8.931, 0.614, 19.429], [1.759, 9.814, 23.708], [5.262, 7.39, 18.44], [3.504, 4.609, 21.758], [3.459, 4.85, 19.619], [0.005, 2.083, 21.95], [7.009, 4.872, 19.692], [1.834, 8.714, 20.107], [3.505, 7.329, 21.954], [8.753, 4.568, 23.712], [8.636, 3.428, 20.054], [7.009, 7.328, 21.945], [1.851, 2.317, 17.9], [8.775, 7.302, 18.44], [1.568, 5.95, 19.467], [1.759, 1.756, 23.76], [3.508, 0.61, 23.335], [5.23, 2.227, 18.545], [8.751, 7.012, 23.771], [8.827, 5.979, 19.979], [3.524, 8.759, 18.11], [10.495, 2.849, 18.508], [3.511, 9.854, 21.753], [7.005, 5.862, 23.341], [8.753, 3.198, 22.239], [5.245, 3.455, 20.161], [6.85, 0.964, 18.054], [5.108, 5.113, 12.042], [0.968, 1.196, 16.355], [7.004, 0.612, 23.339], [8.754, 8.448, 22.236], [3.614, 0.987, 17.855], [1.752, 4.564, 23.712], [8.759, 9.821, 23.704], [7.011, 6.335, 18.227], [8.559, 2.271, 18.129], [1.754, 8.445, 22.236], [5.044, 6.861, 15.233], [5.684, 7.673, 16.277], [2.841, 4.652, 14.066], [5.253, 1.761, 23.766], [5.254, 3.2, 22.239], [5.258, 8.446, 22.237], [1.749, 7.007, 23.766], [7.006, 9.858, 21.755], [0.0, 5.86, 23.342], [7.025, 10.102, 19.636], [1.829, 3.498, 20.078], [1.756, 3.198, 22.236], [3.502, 5.86, 23.344], [7.292, 5.117, 15.797], [8.753, 1.761, 23.766], [7.006, 4.606, 21.757], [0.04, 9.888, 19.665], [5.189, 0.724, 19.917], [3.323, 5.335, 12.506], [9.153, 4.95, 16.143], [9.865, 5.58, 17.793], [10.489, 7.482, 12.095], [7.099, 8.91, 17.944], [9.021, 3.251, 16.441], [3.648, 6.238, 18.082], [5.741, 0.462, 15.74], [6.92, 6.641, 15.095], [8.173, 1.436, 11.956], [3.489, 10.294, 15.959], [5.24, 5.965, 19.95], [7.726, 9.143, 14.936], [0.549, 5.776, 12.422], [0.041, 8.45, 18.206], [3.142, 8.445, 14.277], [7.102, 10.231, 16.385], [1.647, 5.164, 15.454], [1.584, 0.653, 19.319], [10.373, 9.456, 15.428], [1.683, 3.929, 16.674], [1.742, 6.843, 16.216]]}, "structure_after_r2SCAN": {"cell_angstrom": [10.5, 10.5, 29.0], "elements": "Si O O O O Si Si O O O Si O Si O O Si Si O Si Si O O O O O O O Si O O Si O O O O O O O Si O Si Si O O Si O Si O O O O Si O O O O Si O O O Si O O Si O O Si O O Si Si Si O Hf Hf O O O O O O O O Hf O Hf O O O O O Hf O Hf O Hf O O O O O Hf Hf O O Hf Hf O O O O O Hf Hf O O O O Hf Hf O O O O Hf Hf O O O O Hf Hf O O Hf Hf O Hf Hf O O O Hf O Ti Ti O Ti O O O O Ti O Hg O O O O Hg Ti Ti O O O O", "tags": "0000010110110111001010101011001011000011011001010110110111100001101001002212221211111122212121211221211122121112221111221221121112222221122122111111111111111111111111", "positions_angstrom": [[2.89, 8.423, 5.804], [7.888, 6.806, 6.152], [8.286, 2.009, 7.131], [9.665, 8.575, 5.656], [4.387, 8.602, 5.229], [10.237, 0.281, 15.477], [6.776, 9.222, 8.686], [4.173, 3.436, 9.819], [10.446, 2.912, 12.364], [8.072, 8.752, 7.822], [9.187, 8.143, 14.925], [10.499, 4.701, 14.768], [1.938, 3.24, 6.871], [7.391, 0.008, 9.532], [9.8, 4.472, 10.421], [8.894, 5.764, 9.952], [1.843, 8.073, 8.345], [3.144, 2.26, 6.392], [6.464, 5.994, 11.961], [1.388, 6.0, 6.346], [6.13, 1.994, 10.557], [4.971, 0.527, 5.639], [1.782, 10.059, 9.788], [1.742, 9.541, 5.447], [7.408, 5.746, 10.623], [8.966, 5.626, 8.34], [9.646, 7.112, 10.503], [9.744, 1.426, 12.448], [0.643, 9.047, 7.804], [0.4, 2.81, 6.567], [0.774, 0.829, 9.912], [2.182, 4.626, 6.108], [3.905, 9.234, 11.261], [9.99, 0.867, 13.937], [7.006, 9.18, 5.394], [5.868, 2.868, 6.083], [1.496, 6.551, 7.877], [10.315, 5.756, 6.048], [2.373, 8.963, 10.862], [6.015, 8.337, 9.782], [8.16, 8.385, 6.227], [7.057, 0.733, 10.974], [8.842, 6.878, 15.922], [10.125, 0.452, 6.176], [8.85, 5.644, 6.717], [1.921, 1.89, 10.346], [0.329, 9.528, 6.266], [2.254, 7.696, 9.862], [4.987, 1.571, 8.143], [10.415, 0.56, 11.24], [3.082, 6.762, 12.549], [9.874, 1.693, 7.148], [9.492, 7.685, 13.392], [6.251, 10.098, 11.798], [2.157, 7.042, 5.369], [5.809, 7.491, 12.11], [5.472, 8.786, 11.256], [2.001, 4.26, 11.061], [7.349, 5.886, 13.287], [5.635, 9.435, 7.559], [4.702, 1.822, 6.55], [6.578, 3.609, 8.445], [3.113, 8.473, 7.421], [0.357, 4.272, 11.622], [8.863, 0.36, 16.389], [1.97, 3.516, 8.456], [2.584, 3.253, 9.883], [10.328, 1.296, 8.633], [8.047, 4.34, 6.253], [5.502, 2.668, 9.253], [7.188, 3.207, 6.975], [5.518, 9.542, 5.945], [3.537, 1.632, 21.826], [0.036, 0.162, 23.219], [1.959, 7.007, 18.045], [7.032, 1.632, 21.831], [5.281, 4.119, 23.596], [5.287, 6.56, 23.647], [5.386, 8.274, 19.917], [5.288, 9.369, 23.592], [1.324, 8.746, 12.06], [6.897, 3.076, 18.057], [8.702, 8.236, 19.965], [3.443, 9.713, 19.481], [3.705, 3.051, 18.06], [10.493, 4.183, 19.501], [0.033, 4.16, 21.639], [0.031, 6.883, 21.834], [0.041, 9.411, 21.635], [8.978, 0.189, 19.317], [1.789, 9.366, 23.59], [5.288, 6.97, 18.33], [3.534, 4.16, 21.64], [3.496, 4.429, 19.507], [0.034, 1.634, 21.833], [7.039, 4.452, 19.574], [1.864, 8.273, 19.988], [3.534, 6.881, 21.836], [8.782, 4.119, 23.595], [8.659, 3.003, 19.941], [7.039, 6.879, 21.828], [1.894, 1.941, 17.849], [8.798, 6.897, 18.314], [1.597, 5.516, 19.371], [1.788, 1.308, 23.642], [3.537, 0.162, 23.217], [5.27, 1.804, 18.435], [8.78, 6.564, 23.654], [8.856, 5.558, 19.856], [3.55, 8.348, 18.005], [10.522, 2.453, 18.409], [3.54, 9.406, 21.636], [7.035, 5.413, 23.223], [8.783, 2.749, 22.121], [5.286, 3.021, 20.046], [6.908, 0.56, 17.994], [5.202, 4.974, 11.973], [1.011, 0.843, 16.277], [7.033, 0.164, 23.222], [8.784, 7.999, 22.119], [3.634, 0.58, 17.78], [1.782, 4.116, 23.595], [8.788, 9.372, 23.587], [7.037, 5.922, 18.098], [8.602, 1.873, 18.03], [1.784, 7.997, 22.119], [5.062, 6.42, 15.148], [5.64, 7.297, 16.169], [2.919, 4.392, 13.972], [5.282, 1.312, 23.649], [5.283, 2.752, 22.121], [5.287, 7.997, 22.12], [1.778, 6.558, 23.648], [7.035, 9.409, 21.638], [0.03, 5.412, 23.224], [7.061, 9.673, 19.538], [1.875, 3.051, 19.937], [1.785, 2.75, 22.119], [3.531, 5.411, 23.226], [7.371, 4.728, 15.644], [8.782, 1.312, 23.648], [7.036, 4.157, 21.64], [0.066, 9.462, 19.555], [5.217, 0.294, 19.807], [3.412, 5.099, 12.432], [9.216, 4.538, 16.026], [9.892, 5.174, 17.676], [10.576, 7.366, 12.056], [7.12, 8.515, 17.828], [9.081, 2.841, 16.323], [3.669, 5.828, 17.986], [5.76, 0.187, 15.717], [6.94, 6.282, 15.051], [8.191, 1.359, 11.951], [3.507, 9.951, 15.876], [5.275, 5.538, 19.832], [7.727, 8.839, 14.878], [0.518, 5.644, 12.427], [0.068, 8.031, 18.094], [3.159, 8.13, 14.183], [7.111, 9.901, 16.323], [1.707, 4.803, 15.381], [1.608, 0.225, 19.228], [10.397, 9.147, 15.297], [1.719, 3.575, 16.617], [1.769, 6.473, 16.127]]}, "run_times": ["melt and quench of 2 cells with the learned potential PET-MAD, 64 runs (166 atoms): 3,304 to 5,383 s each on 4 vCPUs (AMD EPYC, Intel Xeon).", "r²SCAN relaxation, 123 runs (166 atoms): 114 to 1,283 s each on 16 vCPUs (AMD EPYC, Intel Xeon).", "HSE06 single point, 4 runs (166 atoms): 434 to 530 s each on 16 vCPUs (AMD EPYC)."]}